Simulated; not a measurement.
{"formula": "KIn(SeO3)2", "space_group": "Pnma", "property": "Bader charges", "method": {"name": "r²SCAN, with Bader's analysis of the density", "program": "our DFT code", "known_error": "In our tests on over 100 crystals, our DFT code's and VASP's mean charges of an element differed by 0.01 e in the median, and by about 0.3 e at most, in perchlorates, where our DFT code's match a calculation with all the electrons."}, "notes": ["A Bader charge is not an oxidation state: in a salt it's usually smaller, and in an alloy it also counts how the atoms share the space.", "Our own script averages the atoms' charges, and gives any maximum of the density on a bond between two like atoms of a non-metal or metalloid to those atoms.", "The remaining notes are on the crystal's structure and ground state.", "The gap in r²SCAN is typically 20 to 30% too narrow, by our tests."], "structure": {"cell": {"a": 13.27, "b": 5.579, "c": 8.393}, "sites": [["K", "4c", 0.1232, 0.25, 0.007], ["In", "4c", 0.3994, 0.25, 0.1918], ["Se", "4c", 0.2073, 0.25, 0.4856], ["Se", "4c", 0.4379, 0.25, 0.7916], ["O", "4c", 0.331, 0.25, 0.4279], ["O", "4c", 0.4863, 0.25, 0.9779], ["O", "8d", 0.0006, 0.5143, 0.2064], ["O", "8d", 0.2111, 0.0128, 0.6136]], "relaxed_in": "r²SCAN", "starting_structure": "a measured one from the Crystallography Open Database"}, "values": {"mean_charges_e": {"K": 0.88, "In": 2.07, "Se": 2.07, "O": -1.18}, "mean_basin_volumes_Å3": {"K": 19.0, "In": 11.6, "Se": 16.5, "O": 15.3}}, "ground_state": {"method": "r²SCAN", "program": "our DFT code", "energy_above_hull_meV_per_atom": 0, "magnetic_order": "none"}, "run_times": {"this_property": ["Our DFT code, r²SCAN single point with Bader charges (40 atoms, 60 k-points): 25 s on 16 vCPUs (AMD EPYC)."]}}